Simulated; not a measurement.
{"formula": "CsUNb2O8", "space_group": "P-3m1", "property": "magnetic ordering temperature, exchange couplings and magnons", "method": {"name": "r²SCAN+U (U = 1 eV on uranium) fit to collinear orders' energies, with a classical Monte Carlo", "program": "The DFT code and UppASD 6.0.2", "known_error": "Our tests had too few crystals with such spins to give its error."}, "notes": ["These values belong to the calculated collinear order, which may well not be the real one, and another order would have others.", "The couplings are from the energies of collinear orders, with the relaxed crystal held. 6 runs were made, in cells of up to 24 atoms. The k-meshes have 18 to 36 points.", "The Curie–Weiss temperature is much rougher than an ordering temperature, and can have the wrong sign where couplings compete.", "With the same couplings, quantum spins S would have mean-field and Curie–Weiss temperatures (S + 1)/S times as large as these classical ones.", "With a U the couplings and magnons may still be too strong. Classical spins order too low, which can hide that in the temperature.", "The remaining notes are on the crystal's structure and ground state.", "The ground state's moments on uranium are the spins alone, without the orbital moments that spin–orbit coupling brings. The real moments on uranium, and their order, may be quite different, or they may vanish.", "In our tests on UO₂, CeO₂ and CeF₃, the gap in r²SCAN+U was about 1 to 3 eV too narrow (against the measured gaps in Chen and Kaltsoyannis, J. Phys. Chem. C 126, 11426, 2022; Lukens et al., Chemical Science, 2023; and Itoh et al., Journal of Luminescence, 2009).", "With spin–orbit coupling a gap in r²SCAN+U is usually too narrow, so it needn't be nearer the real one than the gap without.", "r²SCAN+U can choose the wrong magnetic order, or give one to a crystal that really has none."], "caution": "Some of these results are doubtful; see the notes after them.", "structure": {"cell": {"a": 6.084, "c": 8.203}, "sites": [["Cs", "1a", 0, 0, 0], ["U", "1b", 0, 0, 0.5], ["Nb", "2d", "1/3", "2/3", 0.2714], ["O", "2d", "1/3", "2/3", 0.0589], ["O", "6i", 0.1634, 0.8366, 0.3442]], "relaxed_in": "r²SCAN+U (U = 1 eV on uranium)", "starting_structure": "a calculated one from the Alexandria database"}, "values": {"curie_temperature_K": null}, "ground_state": {"method": "r²SCAN+U", "program": "dft", "energy_above_hull_meV_per_atom": 99, "magnetic_order": "ferromagnetic", "kind_of_order_is_decided_in_this_method": false}, "notes_on_the_results": {"notes": ["Because of the f moments of U, none of the figures below is given as a value.", "They are fitted to E = −Σ J e·e over pairs of unit vectors, so a positive J favours parallel spins. There are 2 couplings, out to 8.2 Å, which take in those of longer bonds. The fit misses the energies by 0.00 meV per spin, where those energies span 0.07 meV per spin. The spins are U 1.0 μB, by the orders' net moments. Spin–orbit coupling is left out, and the functional describes the f moments of U badly, so what follows may be far from the truth.", "The chief couplings in meV, each with the first atom's number of such neighbours: U–U +0.02 (6 at 6.08 Å), 0.00 (2 at 8.20 Å).", "All of one atom's couplings add up to: U +0.10 meV.", "Cooled in UppASD, the model ends in another collinear order, under 0.01 meV per spin below this order. That gain is 3.9% of the cooled state's energy. In that state the U–U pairs at 8.20 Å that are parallel in this order have a mean cosine of −1.00.", "In a classical Monte Carlo (UppASD) the cooled state orders at 0.24 K, against 0.40 K in mean field. That state isn't the collinear order that was calculated. The Curie–Weiss temperature is +0.38 K for these classical spins.", "The remaining notes are on the crystal's structure and ground state.", "The magnetic order is undecided, since the lowest states are too close to rank with confidence."]}, "run_times": {"this_property": ["r²SCAN+U single point, 2 runs (24 atoms, 24 k-points, spin-polarised): 11 to 14 s each on 16 vCPUs (AMD EPYC).", "r²SCAN+U single point, 4 runs (24 atoms, spin-polarised): from 35 s (36 k-points) to 64 s (18 k-points) on 4 vCPUs (Intel Xeon), summing to 3.5 min.", "UppASD, classical Heisenberg Monte Carlo temperature scan with the model's ground state (1 spin and 4 couplings per cell, supercells of some thousands of spins): 37 s on 16 vCPUs (AMD EPYC).", "Together these used 31 vCPU-minutes."]}}